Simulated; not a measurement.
{"formula": "ErMn4Al8", "space_group": "I4/mmm", "property": "altermagnetism and spin splitting", "method": {"name": "r²SCAN", "program": "our DFT code", "known_error": "Its classing of a given order agreed with a second analysis for all 137 antiferromagnets in our tests, so it is as sure as the calculated order and structure."}, "notes": ["The class leaves out the moments of the 4f electrons that are held in the core, and so holds only while those have no order of their own.", "The remaining notes are on the crystal's structure and ground state.", "Er is calculated as trivalent, with its 4f electrons held in the core, so their moment and levels are left out. Its PAW file is pslibrary's, regenerated with an added f projector that was set by agreement with VASP.", "A non-collinear magnetic order, of which none was calculated, may be lower.", "r²SCAN can give a metal moments that are too large, or that the real one lacks, and can choose the wrong order."], "caution": "The crystal's structure or ground state is in some doubt; see the notes after the results.", "values": {"is_altermagnet_without_4f_moments": false, "largest_spin_moment_within_a_sphere_without_4f_moments_μB": 2.71, "best_other_order_less_best_altermagnet_meV_per_magnetic_atom": -70}, "structure": {"cell": {"a": 8.864, "c": 5.077}, "sites": [["Er", "2a", 0, 0, 0], ["Mn", "8f", 0.25, 0.25, 0.25], ["Al", "8i", 0.3414, 0, 0], ["Al", "8j", 0.2795, 0.5, 0]], "relaxed_in": "r²SCAN", "starting_structure": "a calculated one from the Materials Project"}, "ground_state": {"method": "r²SCAN", "program": "our DFT code", "energy_above_hull_meV_per_atom": 0, "magnetic_order_without_4f_moments": "antiferromagnetic"}, "notes_on_the_results": {"notes": ["In the calculated order, spins are opposed in all of the Mn–Mn pairs at 2.54 Å. The real crystal's pattern can be another.", "It isn't an altermagnet, since a translation takes one spin's atoms to the other's, which makes the two spins' bands the same at every k-point. Of the orders that were searched, the best altermagnet lies 70 meV per Mn higher. That compares the best order of each sort on the structure and k-points of the search's rougher runs, and so leaves out what each gains by relaxing.", "The remaining notes are on the crystal's structure and ground state.", "Against the structure on which the magnetic orders were first compared, the lowest one's relaxation strains the crystal by up to 2.4% and shifts atoms by up to 0.04 Å."]}}